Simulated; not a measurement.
{"formula": "Zr2Co5B4", "space_group": "Fmmm", "property": "magnetic ground state among collinear orders", "method": {"name": "r²SCAN", "program": "dft", "known_error": "On metals of V to Ni other than oxides and halides in our tests, it told rightly whether a magnet has a net moment or is an antiferromagnet in 82 of 96, made strong magnets' net moments 14% too large on average, and gave moments to 13 of 22 that have no magnetic order. Its competing phases and elements may have used any of our builds. Put on one zero, their energies agreed within 0.13 meV per atom in nine of ten, but about one magnetic run in fifty ended in another state."}, "notes": ["r²SCAN puts the magnetic metals Cr, Fe and Co too low in energy beside many of their compounds, so one that has been made can seem unstable, most of all where that element is among its competing phases."], "values": {"magnetic_order": "none", "kind_of_order_is_decided_in_this_method": true, "net_moment_μB_per_formula_unit": 0.0}, "structure": {"cell": {"a": 4.885, "b": 8.822, "c": 10.626}, "sites": [["Zr", "8i", 0, 0, 0.355], ["Co", "4a", 0, 0, 0], ["Co", "8e", 0.25, 0.25, 0], ["Co", "8f", 0.25, 0.25, 0.25], ["B", "16m", 0, 0.1447, 0.1374]], "relaxed_in": "r²SCAN", "starting_structure": "a calculated one from the Alexandria database"}, "ground_state": {"method": "r²SCAN", "program": "dft", "energy_above_hull_meV_per_atom": 105}, "notes_on_the_results": {"notes": ["No lower state came from starting with parallel or opposed spins. The first, coarse run had moments, which died in the relaxation."]}}